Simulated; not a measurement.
{"formula": "Mn5Al8", "space_group": "R3m", "property": "a calculation that gave no result", "of": {"calculation": "the Boltzmann equation for a magnet"}, "method": {"name": "An attempt at harmonic phonons and their coupling to each spin's electrons by linear response in PBEsol, without spin–orbit coupling, and then at the Boltzmann equation", "program": "dft"}, "notes": ["The remaining notes are on the crystal's structure and ground state.", "A real form can lie above another if it is made at high pressure or temperature. DFT can also misrank two forms, as r²SCAN puts rutile above anatase, and hcp Co above bcc.", "r²SCAN can give a metal moments that are too large, or that the real one lacks, and can choose the wrong order.", "r²SCAN's large moments on Mn made several metals' volumes over 5% too large in our tests."], "caution": "The crystal's structure or ground state is in some doubt; see the notes after the results.", "structure": {"cell": {"a": 12.85, "c": 7.892}, "sites": [["Mn", "3a", 0, 0, 0], ["Mn", "9b", 0.0783, 0.9217, 0.7699], ["Mn", "9b", 0.1162, 0.8838, 0.1015], ["Mn", "9b", 0.2153, 0.7847, 0.6253], ["Al", "3a", 0, 0, 0.5356], ["Al", "9b", 0.1175, 0.8825, 0.4487], ["Al", "9b", 0.2152, 0.7848, 0.2704], ["Al", "9b", 0.2612, 0.7388, 0.925], ["Al", "18c", 0.001, 0.3767, 0.5294]], "relaxed_in": "r²SCAN", "starting_structure": "a calculated one from the Materials Project"}, "ground_state": {"method": "r²SCAN", "program": "dft", "energy_above_hull_meV_per_atom": 107, "magnetic_order": "ferrimagnetic"}, "notes_on_the_results": {"notes": ["No value is given. PBEsol loses or turns 87% of its moments, so the response would be of another state than the ground state's. Either state may be the real one. Its electrons' response to the phonons didn't converge. The run wasn't on the structure given, but on the one to which it relaxes again in PBEsol.", "The remaining notes are on the crystal's structure and ground state.", "Another structure of this formula, one built by analogy with a form of Fe₅Al₈, in space group I-43m, lies 95 meV per atom below the crystal.", "A non-collinear magnetic order, of which none was calculated, is likely to be lower.", "In its magnetic order, a distortion strains the crystal by up to 0.8% and shifts atoms by up to 0.05 Å, which is averaged out in the structure that is given."]}, "run_times": {"this_calculation": ["PBEsol single point (26 atoms, 3×3×3 k-mesh, spin-polarised): 49 s on 4 vCPUs (Intel Xeon Platinum 8375C).", "PBEsol single point (26 atoms, 256 k-points, spin-polarised): 67 s on 16 vCPUs (AMD EPYC).", "PBEsol relaxation (26 atoms, 96 k-points, spin-polarised, 8 steps): 62 s on 16 vCPUs (AMD EPYC).", "PBEsol DFPT electron–phonon coupling with its ground state and Boltzmann resistivity, with its SCF unconverged (26 atoms, 108 k-points, 4-point q-mesh, spin-polarised): 4.7 h on 60 vCPUs (Intel Xeon).", "Together these used 281 vCPU-hours."]}}